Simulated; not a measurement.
{"formula": "ScIr4Sn6", "space_group": "I-42m", "property": "magnetic ground state among collinear orders", "method": {"name": "r²SCAN", "program": "dft", "known_error": "On metals with no moment on V to Ni or in an f shell in our tests, it told rightly whether a magnet has a net moment or is an antiferromagnet in 4 of 7, gave moments to 7 of 18 that have no magnetic order, and made weak magnets' moments several times too large. Its competing phases and elements may have used any of our builds. Put on one zero, their energies agreed within 0.13 meV per atom in nine of ten, but about one magnetic run in fifty ended in another state."}, "notes": ["The moments are spins alone, and a site's is that within a sphere whose radius is about 0.4 of its atom's shortest bond.", "The values with spin–orbit coupling rest on a further run, with no atom moved and the spins started along c. All the others leave it out."], "caution": "Some of these results are doubtful; see the notes after them.", "structure": {"cell": {"a": 6.935, "c": 9.652}, "sites": [["Sc", "2a", 0, 0, 0], ["Ir", "8i", 0.1905, 0.1905, 0.426], ["Sn", "4c", 0, 0.5, 0], ["Sn", "8i", 0.1567, 0.1567, 0.7078]], "relaxed_in": "r²SCAN", "starting_structure": "a calculated one from the Alexandria database"}, "values": {"magnetic_order": "antiferromagnetic", "kind_of_order_is_decided_in_this_method": false, "net_moment_μB_per_formula_unit": 0.0, "site_moments_μB": {"Sc": [0.21, -0.21]}, "with_spin_orbit": {"sizes_of_spin_moments_μB": {"Sc": 0.27}}, "without_it_on_the_same_k_points": {"sizes_of_spin_moments_μB": {"Sc": 0.27}}, "list_of_orders": [{"order": "the ground state's order (spins opposed in all of the Sc–Sc pairs at 6.88 Å)", "energy_meV_per_magnetic_atom": -1.3}, {"order": "parallel spins", "energy_meV_per_magnetic_atom": 0}, {"order": "spins opposed in half of the Sc–Sc pairs at 6.88 Å", "energy_meV_per_magnetic_atom": 0.8}, {"order": "no moments", "energy_meV_per_magnetic_atom": 18.2}]}, "ground_state": {"method": "r²SCAN", "program": "dft", "energy_above_hull_meV_per_atom": 87}, "notes_on_the_results": {"notes": ["By their coarse meshes of k-points, the list's energies can be several meV off.", "The magnetic order is undecided, since the lowest states are too close to rank with confidence. One of them has a net moment of 0.4 μB per formula unit, and the values are for another. Spins are opposed in all of the Sc–Sc pairs at 6.88 Å and in none at 6.94 Å. The spins form alternating (001) layers, 4.8 Å apart. With its spins parallel, the net moment is 0.42 μB per formula unit, which counts the spin outside the spheres too. DFT often gives a metal weak moments that the real one lacks, so this one's may not be real.", "This is the lowest state found from five collinear starts. The list's distances and energies, per Sc, are from rougher runs with fewer k-points, on the structure relaxed from parallel spins. With the full k-points, and relaxed only where that promised a gain, this state lies 1.0 meV per Sc below parallel spins. Relaxing this order promised next to no gain, so its structure is the one to which the parallel start relaxed."]}}